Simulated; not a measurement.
{"formula": "Cs3LaCl6", "space_group": "C2/c", "property": "effective masses", "method": {"name": "r²SCAN+rVV10 without spin–orbit coupling or phonons, as the bare bands' conductivity masses, averaged over each edge's carriers at 300 K", "program": "The DFT code and BoltzTraP2 26.3.1"}, "notes": ["A carrier's mass is the harmonic mean over directions.", "The distance to the next band is the least at one k-point, among the states within 0.1 eV of the edge.", "A density-of-states mass gives the effective density of states at 300 K, and can lie under the conductivity mass where a band isn't parabolic.", "Values are capped at 50 mₑ. A heavier mass is only rough, and the interpolation's noise can make it far too light.", "Coordinates of k are in the reciprocal axes of the conventional cell.", "The remaining notes are on the crystal's structure and ground state.", "The gap of a halide in r²SCAN+rVV10 is typically 25 to 35% too narrow, by our tests."], "caution": "Some of these results are doubtful; see the notes after them.", "values": {"electron_mass_mₑ": "over 50", "electron_masses_by_direction_mₑ": {"along b": "over 50", "at 15° from c": "over 50", "at 15° from the normal to the bc plane": "over 50"}, "electron_density_of_states_mass_mₑ": 20, "effective_density_of_conduction_states_at_300_K_per_cm3": 2.3e+21, "conduction_bottom_at": "zone-boundary point k = (0.5, 0.5, −0.5)", "distance_to_the_next_conduction_band_eV": 0.0, "hole_mass_mₑ": 11, "hole_masses_by_direction_mₑ": {"along c": 3.8, "along b": "over 50", "normal to the bc plane": "over 50"}, "hole_density_of_states_mass_mₑ": 8.9, "effective_density_of_valence_states_at_300_K_per_cm3": 6.7e+20, "valence_top_at": "zone-boundary point k = (0.5, 0.5, 0)", "distance_to_the_next_valence_band_eV": 0.0}, "structure": {"cell": {"a": 27.244, "b": 8.221, "c": 13.04, "beta": 99.11}, "sites": [["Cs", "8f", 0.0494, 0.2074, 0.9227], ["Cs", "8f", 0.1552, 0.1863, 0.6445], ["Cs", "8f", 0.1597, 0.3208, 0.2966], ["La", "4c", 0.25, 0.25, 0], ["La", "4e", 0, 0.2966, 0.25], ["Cl", "8f", 0.0575, 0.2584, 0.442], ["Cl", "8f", 0.0598, 0.0564, 0.1807], ["Cl", "8f", 0.0593, 0.4486, 0.6992], ["Cl", "8f", 0.1728, 0.0411, 0.9179], ["Cl", "8f", 0.171, 0.4498, 0.0303], ["Cl", "8f", 0.2494, 0.1077, 0.1946]], "relaxed_in": "r²SCAN+rVV10", "starting_structure": "a calculated one from the Materials Project"}, "ground_state": {"method": "r²SCAN+rVV10", "program": "dft", "energy_above_hull_meV_per_atom": 18, "magnetic_order": "none"}, "notes_on_the_results": {"notes": ["The conduction band comes within 0.02 eV of its bottom at the zone-boundary point k = (0.5, 0.5, 0) too.", "Electrons, whose edge lies at the zone-boundary point k = (0.5, 0.5, −0.5): 120 mₑ along b, 4700 at 15° from c and 12000 at 15° from the normal to the bc plane, with a harmonic mean of 350. Their band comes within 0.02 eV of that edge at the zone-boundary point k = (0.5, 0.5, 0), where the gap counts as direct. Their density-of-states mass, with all bands and valleys, is 20.4 mₑ. Two bands meet at the edge, to within 5 meV.", "Holes, whose edge lies at the zone-boundary point k = (0.5, 0.5, 0): 3.78 mₑ along c, 120 along b and 260 normal to the bc plane, with a harmonic mean of 10.8. Their density-of-states mass, with all bands and valleys, is 8.91 mₑ. At the edge's own wavevector, the next band lies 0.16 eV lower. Among the states within 0.1 eV of the edge, that vertical distance falls to zero.", "HSE06 puts the conduction bottom at Γ, so the electrons' masses may differ from these.", "HSE06 puts the valence top at Γ, so the holes' masses may differ from these."], "on_the_method": {"known_error": "We have no test on bands as narrow as its electrons' and holes', whose masses depend strongly on the functional, and whose real carriers often hop as small polarons."}}, "run_times": {"this_property": ["r²SCAN+rVV10 single point with band energies, 6 runs (40 atoms, 9 k-points): from 11 s (bands at 1 k-point) to 3.7 min (bands at 320 k-points) on 16 vCPUs (AMD EPYC), summing to 9.0 min.", "BoltzTraP2, band interpolation and Boltzmann transport (40 atoms, 50 bands, 123 irreducible k-points): 6 s on 4 vCPUs (AMD EPYC).", "Together these used 2.4 vCPU-hours."]}}